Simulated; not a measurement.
{"title": "CH₃* → CH₃(g), at a surface Ga atom on GaSb(110)", "sort": "desorption of a radical", "process": "epitaxy on GaSb from the vapour, or its doping, pretreatment or contamination", "equation": "CH₃* → CH₃(g)", "surface": "GaSb(110): unreconstructed, and the face of cleavage rather than the usual one of growth. It is clean but for the reacting site. The site is two bonded surface atoms (Ga and Sb), of which the first bears CH₃ and the second nothing. The step takes place at the first of those two atoms. In the equation, * marks a group on the surface.", "series": [{"series": "desorption of a radical, as the crystal changes (reaction: CH₃* → CH₃(g); face: (110); cover of the other sites: none; other atom's group: nothing)", "what_changes": "the crystal", "here": "GaSb, at a surface Ga atom"}, {"series": "desorption of a radical, as the reaction changes (crystal: GaSb; face: (110); cover of the other sites: none; other atom's group: nothing; at a surface Ga atom)", "what_changes": "the reaction", "here": "CH₃* → CH₃(g)"}], "method": {"slab": "The slab has 5 atomic layers, and was built at the bulk's r²SCAN+rVV10 lattice constants. Its lowest layer is held, as is the underside's ending of H. The top's reconstruction and cover were chosen, and weren't tested against others. For this record DFT relaxed all but the 24 held atoms of the slab's 76 (Ga₃₀Sb₃₀CH₁₅), in a periodic cell of 12.95 by 12.21 Å at 90° (1.58 nm²) that is 25 Å high.", "dft": "Plane-wave PAW DFT in our DFT code, with a cutoff of 510 eV (around which the plane waves fade out), a 2×2 mesh of k-points shifted from Γ by 0.5 and 0.5 of a step, Gaussian smearing of 0.02 eV and a dipole correction. Each gas is one molecule in a box, at the same cutoff. Structures were converged on r²SCAN+rVV10's own forces, to 0.03 eV/Å unless a doubt says otherwise, by our optimiser, in which a learned potential only chooses the next point. Each energy is then a single point with a search for lower electronic states, magnetic ones included. The values in HSE06-D3(BJ), rev-vdW-DF2, RPBE and ωB97M-V are such single points on r²SCAN+rVV10's structures, and not those methods' own minima or saddles. RPBE has no dispersion term, so can put a state that dispersion binds, as it does a large adsorbed molecule, far too high.", "search": "Where a state's sites or forms were searched, that was done with the potential PET-MAD (PET-MAD-S 1.6, learned from r²SCAN without spin), with D3(BJ) added. DFT relaxed the lowest few, and its lowest is given, passing over any that were seen to have split or swapped atoms. A lower form may exist."}, "known_errors": ["Too few measurements were found to check this sort of step. Against the measured barrier to methyl's desorption from GaAs(001), whose face and coverage needn't be ours, r²SCAN+rVV10 was 0.37 eV too low (19% of its size). On the same structures the error was 0.26 eV (13%) in HSE06-D3(BJ), 0.36 eV (18%) in rev-vdW-DF2, 0.74 eV (38%) in RPBE.", "On our structures, mostly of non-metals, VASP's single points repeated 133 of r²SCAN+rVV10's barriers to 0.008 eV on average (1% of their mean size), and 159 reaction energies to 0.012 eV (1%). A finer k-mesh moved such values by under 0.01 eV on average (under 1%), and by 0.17 eV at most.", "Energies are electronic ones, extrapolated to no smearing, with no zero-point, thermal or entropy terms and no spin–orbit coupling. They hold for this slab and coverage, and the slab's size wasn't varied for this case."], "values": [{"quantity": "desorption energy", "definition": "The energy that it takes to break the Ga–C bond and carry the radical to the gas, with the surface relaxed before and after. No path between the two was calculated.", "eV": {"r²SCAN+rVV10": 1.5, "HSE06-D3(BJ)": 1.45, "rev-vdW-DF2": 1.65, "RPBE": 1.25}, "agreement": "The slab's 3 methods with dispersion agree on the sign, and span 0.20 eV, or 13% of r²SCAN+rVV10's value. RPBE, without dispersion, has the same sign as r²SCAN+rVV10."}], "notes": ["HSE06-D3(BJ)'s values are less sure, since the program warned of the state “the surface before” (gap may close)."], "states": {"about": "All of these are r²SCAN+rVV10's, unless a key names another method. An atom's number is its place in the cell, and a bonded neighbour is any atom within about 1.3 times the sum of the covalent radii, which at a saddle can be a mere contact. Atoms' moments are Hirshfeld's. A slab's gap and edges are those of the whole thin slab at its k-points, surface states and underside included, so they aren't the material's own. Those points omit Γ, so they can overstate even the slab's gap, and serve only to compare states. Where a molecule has no bound empty level, its LUMO is a state of its box. The dipole is the whole cell's, and is positive where its positive end is on top.", "each": [{"state": "the surface before", "formula": "Ga₃₀Sb₃₀CH₁₅", "forms_relaxed_by_dft": 2, "bonded_neighbours_Å": {"Ga8": "C73 1.98, Sb20 2.68, Sb4 2.68, Sb5 2.68", "C73": "H76 1.09, H74 1.09, H75 1.09, Ga8 1.98"}, "bader_charges_e": {"Ga8": 0.66, "C73": -0.39}, "moments_muB": {"cell": 0.99}, "gap_eV": {"r²SCAN+rVV10": 0.07, "HSE06-D3(BJ)": 0.15}, "band_edges_from_the_vacuum_eV": {"HSE06-D3(BJ)": {"highest_filled": -5.26, "lowest_empty": -5.11}}, "dipole_e_Å": -0.12, "positions_Å": "Sb4 2.20 4.34 16.24; Sb5 6.43 4.34 16.24; Ga8 4.32 5.99 16.15; Sb20 4.32 7.48 13.93; C73 4.32 7.14 17.76; H74 3.43 7.77 17.77; H75 4.31 6.51 18.65; H76 5.21 7.77 17.78"}, {"state": "the surface after", "formula": "Ga₃₀Sb₃₀H₁₂", "forms_relaxed_by_dft": 2, "bonded_neighbours_Å": {"Ga8": "Sb20 2.61, Sb5 2.63, Sb4 2.63"}, "bader_charges_e": {"Ga8": 0.33}, "gap_eV": {"r²SCAN+rVV10": 1.35, "HSE06-D3(BJ)": 1.69}, "band_edges_from_the_vacuum_eV": {"r²SCAN+rVV10": {"highest_filled": -5.06, "lowest_empty": -3.72}, "HSE06-D3(BJ)": {"highest_filled": -5.2, "lowest_empty": -3.51}}, "dipole_e_Å": 0.03, "positions_Å": "Sb4 2.16 4.27 16.28; Sb5 6.48 4.27 16.28; Ga8 4.32 5.57 15.53; Sb20 4.32 7.57 13.85"}, {"state": "CH₃ in the gas", "formula": "CH₃", "bonded_neighbours_Å": {"C1": "H4 1.08, H3 1.08, H2 1.08"}, "bader_charges_e": {"C1": -0.1}, "moments_muB": {"molecule": 1.0, "C1": 0.82}, "homo_lumo_gap_eV": {"r²SCAN+rVV10": 3.84, "HSE06-D3(BJ)": 4.4}}]}, "run_times": ["relaxations with the learned potential PET-MAD and D3(BJ), 2 runs (72 to 76 atoms): 19 to 29 s each on 8 vCPUs (AMD EPYC).", "r²SCAN+rVV10 relaxation in our DFT code, with the learned potential PET-MAD choosing the steps, 4 runs (72 to 76 atoms): 76 to 1,170 s each on 16 vCPUs (AMD EPYC, Intel Xeon).", "r²SCAN+rVV10 single point in our DFT code, with a search for lower electronic states, 4 runs (72 to 76 atoms): 120 to 326 s each on 16 vCPUs (AMD EPYC, AMD EPYC 9755).", "rev-vdW-DF2 single point in our DFT code, with a search for lower electronic states, 2 runs (72 to 76 atoms): 244 to 308 s each on 16 vCPUs (AMD EPYC, Intel Xeon).", "RPBE single point in our DFT code, with a search for lower electronic states, 2 runs (72 to 76 atoms): 97 to 287 s each on 16 vCPUs (AMD EPYC, Intel Xeon 6975P-C).", "HSE06-D3(BJ) single point in our DFT code, with a search for lower electronic states, 2 runs (72 to 76 atoms): 29 to 32 s each on one H100.", "ωB97M-V single point in our DFT code, with a search for lower electronic states (72 atoms): 73 s on one H100.", "r²SCAN+rVV10 relaxation of a molecule in our DFT code, with the learned potential PET-MAD choosing the steps (4 atoms): 38 s on 8 vCPUs (AMD EPYC).", "r²SCAN+rVV10 single point of a molecule in our DFT code, with a search for lower electronic states (4 atoms): 19 s on 8 vCPUs (AMD EPYC).", "rev-vdW-DF2 single point of a molecule in our DFT code, with a search for lower electronic states (4 atoms): 12 s on 8 vCPUs (AMD EPYC).", "RPBE single point of a molecule in our DFT code, with a search for lower electronic states (4 atoms): 8 s on 8 vCPUs (AMD EPYC).", "HSE06-D3(BJ) single point of a molecule in our DFT code, with a search for lower electronic states (4 atoms): 12 s on 8 vCPUs (AMD EPYC).", "ωB97M-V single point of a molecule in our DFT code, with a search for lower electronic states (4 atoms): 27 s on 8 vCPUs (AMD EPYC)."]}